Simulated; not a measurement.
{"material": "amorphous La₀.₇Al₀.₃O₁.₅ on monolayer WS₂", "family": "amorphous insulators on monolayer channels", "design": {"channel": "WS2", "host": "La", "guest": "Al", "share": 0.3, "nitrogen": 0}, "what": "one periodic stack of amorphous La₀.₇Al₀.₃O₁.₅ and monolayer WS₂, with two interfaces", "formula": "Al13La31W12H8O70S24", "method": "A stack is periodic, with one perfect trigonal prismatic sheet of 12 formula units between the two faces of a film of the insulator. The film was melted and quenched alone by the learned potential PET-MAD, with every mass set to 25 u, and four hydrogens on each face, which extra anions balance (two H₂O in an oxide). Restraints kept it within 21 Å, the anions apart, and each hydrogen on an anion near its face. That potential, with D3's dispersion, laid the sheet on the film and set the stack's height. Then r²SCAN+rVV10 relaxed its atoms for up to about eight steps at Γ, and r²SCAN at one other k-point lined up the sheet and the film's middle by the potentials at their atoms. The insulator's edges are medians over 6 cells of the glass alone, which PET-MAD quenched and r²SCAN relaxed. They are from PBE0 with 1/ε∞ of exact exchange, in one snapshot of PET-MAD's zero-point and 300 K vibrations. The sheet is cut from the 2H crystal, as r²SCAN+rVV10 relaxes that. Its edges are the free sheet's in HSE06, each moved as spin–orbit coupling moves r²SCAN's. The code is our DFT code, but for the crystal, the spin–orbit shifts and the glass's ε∞, which are VASP's.", "check_against_measurements": {"summary": "This method failed its check, against 20 barriers for holes by photoemission on MoS₂ and WS₂ of one or more layers. A change of insulator was 1.31 eV off (root mean square), where 0.5 was allowed and predicting no change gives 1.28. The values were 1.0 eV off, and the worst, one each of TiO₂ and ZnO, 2.5 eV. Three changes of channel on silica were 0.95 eV off, against 0.57. Six conduction edges by internal photoemission were from 0.4 eV too low to 1.4 eV too high. These figures are from before hydrogen was tethered to the anions in the melt. The channel's gap, which the barrier for electrons subtracts, is unchecked, as are the density, the permittivity and the bonds.", "properties": {}}, "caveats": ["The barriers rest on the dipoles of the film's faces, which the potential and the assumed amount of hydrogen set, and the standard errors leave that out. The potential feels no long-range field, and nothing keeps a film unpolarised. So a stack's barriers are for the film's middle, between faces whose own can differ by 2 eV. An insulator that is grown on a sheet may meet it quite differently, and its screening of the sheet's gap isn't included.", "A stack has a gap if r²SCAN gives it over 0.3 eV at its one k-point. The others are averaged in, and the mean is unsound if they are the majority.", "By our own rule, a cell is partly crystallised if its cations' strongest Bragg peak is over half a perfect crystal's. Glassy ones have 0.15 to 0.4 of it, and some lie between.", "The hybrid's gaps of these glasses can miss those of real films by about 2 eV either way. Silica's is 9.9 eV against a measured 8.9 (Afanas'ev and Stesmans, 2000).", "The quick quench leaves defects in some films, such as molecules of water, or silicon with under four anions."], "this_stack": {"electron_barrier_ev": 3.137, "hole_barrier_ev": 0.279, "r2scan_gap_at_one_k_point_ev": 1.323}, "mean_of_all_stacks": {"electron_barrier_ev": 3.271, "hole_barrier_ev": 0.147, "percent_with_a_gap": 100.0}, "partly_crystallised": false, "strongest_bragg_peak_of_the_cations": 0.264, "closest_pair_across_without_hydrogen": {"atoms": "S–O", "angstrom": 2.75}, "hydrogens_on_no_anion": 0, "oxygens_with_two_or_more_hydrogens": 0, "quench_ps": 15.0, "structure_from_learned_potential": {"lattice_angstrom": [[10.97, 0.0, 0.0], [-5.485, 9.5, 0.0], [0.0, 0.0, 24.955]], "sites_fractional": [["W", 0.1323, 0.6409, 0.0646], ["S", 0.8003, 0.3076, 0.0009], ["S", 0.8005, 0.3104, 0.1263], ["W", 0.3008, 0.9753, 0.0658], ["S", 0.9684, 0.6425, 0.0005], ["S", 0.9655, 0.641, 0.1263], ["W", 0.1341, 0.1421, 0.0646], ["S", 0.8012, 0.8102, 0.001], ["S", 0.803, 0.8088, 0.1244], ["W", 0.3, 0.4755, 0.0636], ["S", 0.9684, 0.142, 0.0021], ["S", 0.9674, 0.143, 0.1271], ["W", 0.4672, 0.8095, 0.0649], ["S", 0.134, 0.4761, 0.001], ["S", 0.134, 0.4751, 0.1266], ["W", 0.4671, 0.3086, 0.0641], ["S", 0.1352, 0.9748, 0.0027], ["S", 0.1339, 0.9754, 0.1273], ["W", 0.6337, 0.642, 0.0629], ["S", 0.2996, 0.3081, 0.002], ["S", 0.301, 0.3095, 0.1266], ["W", 0.8011, 0.9767, 0.0641], ["S", 0.4666, 0.6447, 0.0015], ["S", 0.4668, 0.6405, 0.1257], ["W", 0.6338, 0.1423, 0.0643], ["S", 0.2983, 0.8078, 0.0038], ["S", 0.2996, 0.8074, 0.1278], ["W", 0.8002, 0.4754, 0.0631], ["S", 0.4647, 0.1397, 0.0018], ["S", 0.4679, 0.1436, 0.1275], ["W", 0.9685, 0.8079, 0.0636], ["S", 0.6321, 0.4751, 0.0007], ["S", 0.6343, 0.4767, 0.1259], ["W", 0.9671, 0.3091, 0.064], ["S", 0.6336, 0.9751, 0.0018], ["S", 0.6341, 0.9762, 0.1273], ["O", 0.7546, 0.2219, 0.7916], ["O", 0.6335, 0.479, 0.6769], ["O", 0.8787, 0.8347, 0.3894], ["La", 0.9831, 0.2055, 0.3037], ["La", 0.7255, 0.063, 0.7217], ["O", 0.5213, 0.4248, 0.478], ["O", 0.5626, 0.8931, 0.7982], ["Al", 0.2632, 0.7355, 0.274], ["O", 0.1517, 0.3304, 0.5492], ["La", 0.3954, 0.302, 0.8778], ["O", 0.223, 0.11, 0.5131], ["La", 0.3189, 0.4984, 0.3472], ["O", 0.1584, 0.6366, 0.8518], ["O", 0.4541, 0.4533, 0.2567], ["O", 0.0811, 0.4255, 0.3486], ["O", 0.8969, 0.5239, 0.7118], ["Al", 0.551, 0.4059, 0.2999], ["La", 0.4157, 0.5747, 0.5085], ["La", 0.3376, 0.8642, 0.4239], ["La", 0.163, 0.6555, 0.5534], ["O", 0.5745, 0.8072, 0.5748], ["O", 0.6026, 0.577, 0.5705], ["La", 0.8103, 0.2651, 0.578], ["O", 0.3001, 0.8062, 0.7388], ["La", 0.0715, 0.6904, 0.7649], ["O", 0.1888, 0.0834, 0.8878], ["O", 0.803, 0.2683, 0.6743], ["O", 0.8086, 0.2919, 0.2883], ["O", 0.4634, 0.1415, 0.7103], ["O", 0.5063, 0.2271, 0.2999], ["La", 0.0311, 0.9954, 0.6771], ["O", 0.4874, 0.4105, 0.3654], ["Al", 0.5035, 0.6282, 0.2528], ["Al", 0.0422, 0.8413, 0.3851], ["O", 0.3686, 0.8834, 0.5525], ["La", 0.7689, 0.9802, 0.4221], ["O", 0.9915, 0.1296, 0.4699], ["O", 0.2795, 0.7183, 0.3437], ["O", 0.5636, 0.968, 0.3788], ["O", 0.6215, 0.7429, 0.4621], ["La", 0.3243, 0.2214, 0.4279], ["O", 0.4411, 0.3209, 0.7844], ["O", 0.3737, 0.6736, 0.2497], ["Al", 0.2085, 0.3975, 0.6151], ["O", 0.06, 0.7985, 0.5647], ["O", 0.0775, 0.3235, 0.6643], ["O", 0.0338, 0.7897, 0.3164], ["La", 0.5649, 0.915, 0.2926], ["O", 0.4217, 0.8774, 0.8996], ["Al", 0.9149, 0.5744, 0.4624], ["O", 0.0958, 0.6196, 0.2451], ["O", 0.1881, 0.0995, 0.7533], ["La", 0.5391, 0.6492, 0.6504], ["La", 0.8365, 0.8039, 0.2897], ["La", 0.3871, 0.6673, 0.8614], ["O", 0.8003, 0.8011, 0.639], ["La", 0.0461, 0.3622, 0.4436], ["O", 0.733, 0.5409, 0.3044], ["O", 0.0137, 0.0279, 0.5765], ["O", 0.6267, 0.3072, 0.8867], ["La", 0.8674, 0.623, 0.6355], ["Al", 0.9775, 0.4129, 0.6856], ["O", 0.4668, 0.1218, 0.4344], ["La", 0.6019, 0.0711, 0.8611], ["La", 0.2225, 0.8903, 0.8873], ["O", 0.3502, 0.9177, 0.2642], ["O", 0.2595, 0.0564, 0.6218], ["Al", 0.0934, 0.159, 0.5266], ["O", 0.145, 0.3045, 0.8276], ["O", 0.5313, 0.8471, 0.6875], ["O", 0.0618, 0.8079, 0.6868], ["La", 0.0153, 0.0552, 0.829], ["La", 0.2456, 0.3723, 0.744], ["O", 0.402, 0.6097, 0.7606], ["La", 0.954, 0.542, 0.3269], ["O", 0.2112, 0.9877, 0.3843], ["O", 0.3415, 0.3774, 0.6483], ["Al", 0.4445, 0.7834, 0.7487], ["La", 0.6471, 0.2255, 0.3804], ["O", 0.0041, 0.819, 0.8329], ["O", 0.6538, 0.7753, 0.2244], ["O", 0.0654, 0.4507, 0.7512], ["La", 0.4799, 0.2791, 0.628], ["O", 0.0368, 0.0287, 0.2481], ["O", 0.572, 0.6966, 0.3197], ["La", 0.6696, 0.5982, 0.4069], ["Al", 0.6516, 0.4845, 0.5265], ["O", 0.8101, 0.4704, 0.408], ["O", 0.7979, 0.9861, 0.3165], ["Al", 0.5531, 0.9534, 0.5585], ["O", 0.8042, 0.622, 0.4961], ["O", 0.9985, 0.4974, 0.6196], ["O", 0.851, 0.2047, 0.3929], ["O", 0.3877, 0.0596, 0.8249], ["O", 0.2708, 0.6528, 0.4731], ["O", 0.3087, 0.5795, 0.601], ["O", 0.4282, 0.51, 0.8939], ["O", 0.2793, 0.4184, 0.4342], ["O", 0.0524, 0.7173, 0.4272], ["O", 0.9064, 0.0338, 0.7445], ["O", 0.5847, 0.0794, 0.6104], ["Al", 0.1561, 0.981, 0.5644], ["O", 0.8591, 0.1363, 0.8801], ["La", 0.2608, 0.0616, 0.2916], ["O", 0.7054, 0.0459, 0.5164], ["La", 0.3547, 0.9217, 0.6559], ["O", 0.9589, 0.4714, 0.5024], ["La", 0.983, 0.384, 0.8377], ["Al", 0.361, 0.1372, 0.7671], ["O", 0.6832, 0.3764, 0.5682], ["O", 0.1901, 0.2293, 0.3352], ["O", 0.8434, 0.5233, 0.8227], ["La", 0.7812, 0.8351, 0.5463], ["La", 0.6806, 0.3746, 0.7511], ["H", 0.6701, 0.7883, 0.1864], ["H", 0.1006, 0.5745, 0.2127], ["H", 0.0393, 0.0308, 0.2094], ["H", 0.7462, 0.292, 0.2612], ["H", 0.9235, 0.7265, 0.8405], ["H", 0.7789, 0.48, 0.8527], ["H", 0.883, 0.1329, 0.9172], ["H", 0.6699, 0.3461, 0.9208]]}, "structure_after_r2scan": {"lattice_angstrom": [[10.97, 0.0, 0.0], [-5.485, 9.5, 0.0], [0.0, 0.0, 24.955]], "sites_fractional": [["W", 0.1262, 0.6182, 0.067], ["S", 0.7941, 0.2858, 0.0023], ["S", 0.7934, 0.2862, 0.1284], ["W", 0.294, 0.9514, 0.0668], ["S", 0.9615, 0.618, 0.0024], ["S", 0.9581, 0.6177, 0.1288], ["W", 0.128, 0.1188, 0.0658], ["S", 0.7944, 0.7857, 0.0021], ["S", 0.7975, 0.7852, 0.127], ["W", 0.2944, 0.4529, 0.0661], ["S", 0.9616, 0.1189, 0.003], ["S", 0.9599, 0.1187, 0.1283], ["W", 0.4595, 0.7854, 0.0665], ["S", 0.1277, 0.453, 0.0031], ["S", 0.1265, 0.4507, 0.1293], ["W", 0.4602, 0.2856, 0.0659], ["S", 0.1282, 0.9516, 0.0034], ["S", 0.127, 0.9512, 0.129], ["W", 0.6268, 0.6194, 0.0654], ["S", 0.2936, 0.2865, 0.0032], ["S", 0.2939, 0.2853, 0.1291], ["W", 0.794, 0.9522, 0.0654], ["S", 0.4598, 0.6205, 0.0032], ["S", 0.4606, 0.618, 0.1287], ["W", 0.6268, 0.1199, 0.0653], ["S", 0.2911, 0.7829, 0.0043], ["S", 0.2934, 0.7851, 0.1301], ["W", 0.7929, 0.4521, 0.0654], ["S", 0.4585, 0.1176, 0.0029], ["S", 0.4611, 0.1197, 0.1291], ["W", 0.9617, 0.7845, 0.0651], ["S", 0.6258, 0.453, 0.0028], ["S", 0.627, 0.4527, 0.1287], ["W", 0.9602, 0.2855, 0.0657], ["S", 0.6261, 0.9516, 0.0028], ["S", 0.6273, 0.9548, 0.1281], ["O", 0.7506, 0.2248, 0.791], ["O", 0.6334, 0.4829, 0.6769], ["O", 0.8853, 0.8405, 0.3891], ["La", 0.9822, 0.2144, 0.3071], ["La", 0.7224, 0.0692, 0.7195], ["O", 0.5248, 0.4382, 0.4773], ["O", 0.5564, 0.8912, 0.8001], ["Al", 0.2716, 0.7436, 0.2717], ["O", 0.1516, 0.3451, 0.5478], ["La", 0.3753, 0.3008, 0.8743], ["O", 0.2359, 0.1307, 0.517], ["La", 0.325, 0.5005, 0.3423], ["O", 0.1586, 0.639, 0.8529], ["O", 0.4691, 0.4642, 0.2514], ["O", 0.0901, 0.4422, 0.3453], ["O", 0.8956, 0.5237, 0.7115], ["Al", 0.5613, 0.4128, 0.2959], ["La", 0.4228, 0.5928, 0.5072], ["La", 0.3474, 0.8802, 0.4308], ["La", 0.1626, 0.6639, 0.5511], ["O", 0.5766, 0.8141, 0.5751], ["O", 0.6081, 0.5864, 0.5707], ["La", 0.8138, 0.2749, 0.5743], ["O", 0.2993, 0.8105, 0.7395], ["La", 0.0687, 0.6932, 0.7635], ["O", 0.1795, 0.0803, 0.8925], ["O", 0.8035, 0.2703, 0.6708], ["O", 0.8163, 0.3018, 0.2843], ["O", 0.4638, 0.1415, 0.7106], ["O", 0.5198, 0.2345, 0.2943], ["La", 0.0262, 0.9975, 0.6764], ["O", 0.4975, 0.4095, 0.362], ["Al", 0.5118, 0.6378, 0.2507], ["Al", 0.0498, 0.8483, 0.3853], ["O", 0.3844, 0.8879, 0.5314], ["La", 0.7858, 0.9979, 0.4239], ["O", 0.017, 0.1509, 0.465], ["O", 0.3146, 0.7444, 0.3406], ["O", 0.5728, 0.9816, 0.3867], ["O", 0.6282, 0.758, 0.4619], ["La", 0.3257, 0.2328, 0.4285], ["O", 0.4366, 0.3213, 0.7827], ["O", 0.3723, 0.6693, 0.2461], ["Al", 0.2102, 0.4106, 0.6136], ["O", 0.0679, 0.8136, 0.5656], ["O", 0.08, 0.3306, 0.663], ["O", 0.042, 0.7969, 0.3166], ["La", 0.5586, 0.9123, 0.3025], ["O", 0.4204, 0.8784, 0.9027], ["Al", 0.9168, 0.5858, 0.4616], ["O", 0.1031, 0.6292, 0.2429], ["O", 0.184, 0.0981, 0.7543], ["La", 0.5404, 0.6552, 0.6498], ["La", 0.8432, 0.8151, 0.2909], ["La", 0.3847, 0.6684, 0.8605], ["O", 0.8039, 0.8104, 0.6399], ["La", 0.0639, 0.3878, 0.4429], ["O", 0.7413, 0.5514, 0.2999], ["O", 0.0165, 0.0414, 0.5752], ["O", 0.6031, 0.2978, 0.8888], ["La", 0.8655, 0.626, 0.6352], ["Al", 0.9766, 0.4162, 0.6837], ["O", 0.4736, 0.1396, 0.4349], ["La", 0.5986, 0.0735, 0.8594], ["La", 0.2195, 0.8898, 0.8852], ["O", 0.3529, 0.9238, 0.2588], ["O", 0.2593, 0.062, 0.6239], ["Al", 0.1005, 0.1748, 0.5259], ["O", 0.1513, 0.3071, 0.8285], ["O", 0.5301, 0.8517, 0.6884], ["O", 0.0581, 0.8101, 0.6873], ["La", 0.0105, 0.0535, 0.8274], ["La", 0.2422, 0.3728, 0.7408], ["O", 0.399, 0.611, 0.7611], ["La", 0.9524, 0.5477, 0.3238], ["O", 0.2173, 0.9972, 0.3848], ["O", 0.3435, 0.3879, 0.6455], ["Al", 0.4424, 0.7852, 0.749], ["La", 0.6523, 0.2384, 0.3809], ["O", 0.9986, 0.8184, 0.833], ["O", 0.6596, 0.7903, 0.2233], ["O", 0.0647, 0.4523, 0.75], ["La", 0.4802, 0.2841, 0.6258], ["O", 0.0404, 0.0349, 0.2486], ["O", 0.5768, 0.6983, 0.3185], ["La", 0.6681, 0.607, 0.4058], ["Al", 0.6546, 0.4949, 0.5256], ["O", 0.8136, 0.4854, 0.4067], ["O", 0.7987, 0.9916, 0.3209], ["Al", 0.5592, 0.9603, 0.555], ["O", 0.8076, 0.6339, 0.4961], ["O", 0.0014, 0.5046, 0.6188], ["O", 0.8606, 0.2227, 0.3931], ["O", 0.3797, 0.0585, 0.8248], ["O", 0.2525, 0.6381, 0.4714], ["O", 0.3093, 0.5936, 0.6011], ["O", 0.4216, 0.5119, 0.9013], ["O", 0.2976, 0.4385, 0.4299], ["O", 0.0609, 0.7289, 0.4295], ["O", 0.9062, 0.0442, 0.745], ["O", 0.5703, 0.0779, 0.6071], ["Al", 0.1586, 0.9957, 0.5655], ["O", 0.8563, 0.138, 0.88], ["La", 0.2686, 0.0699, 0.2924], ["O", 0.7246, 0.0562, 0.5199], ["La", 0.3535, 0.9247, 0.6565], ["O", 0.9556, 0.4792, 0.5024], ["La", 0.9829, 0.3845, 0.8347], ["Al", 0.3579, 0.1369, 0.7659], ["O", 0.684, 0.3842, 0.567], ["O", 0.1971, 0.2406, 0.3328], ["O", 0.8425, 0.5239, 0.8249], ["La", 0.7852, 0.842, 0.5461], ["La", 0.6769, 0.3806, 0.7514], ["H", 0.6564, 0.8271, 0.1889], ["H", 0.1117, 0.5634, 0.2199], ["H", 0.0373, 0.0428, 0.2103], ["H", 0.7334, 0.2869, 0.2649], ["H", 0.9207, 0.7233, 0.8399], ["H", 0.775, 0.4818, 0.8538], ["H", 0.8843, 0.1343, 0.9164], ["H", 0.6559, 0.3528, 0.9193]]}, "definitions": "The barrier for holes is the channel's valence edge less the insulator's, and that for electrons is the insulator's conduction edge less the channel's. By our own rule, the glass's valence edge passes over one filled level for every 20 anions, which in oxides usually puts it 0.2 to 0.7 eV under the highest, and with nitrogen can put it further. Its conduction edge passes over up to as many empty levels that are spread over fewer than ten atoms.", "run_times": ["r²SCAN and HSE06 on the channel in our DFT code, 2 runs (3 to 12 atoms): 22 to 28 s each on 16 vCPUs (AMD EPYC, Intel Xeon).", "melt, quench and vibrations of the glass with PET-MAD, 6 runs (100 atoms): 1,392 to 1,941 s each on 4 vCPUs (AMD EPYC).", "r²SCAN relaxation of the glass in our DFT code, 6 runs (100 atoms): 110 to 1,092 s each on 16 vCPUs (AMD EPYC, Intel Xeon).", "levels of the glass in our DFT code, once with HSE06 and twice with dielectric-dependent PBE0, 6 runs (100 atoms): 223 to 820 s each on 16 vCPUs (AMD EPYC, Intel Xeon).", "melt and quench of the film with PET-MAD, 16 runs (122 atoms): 1,803 to 2,709 s each on 4 vCPUs (AMD EPYC).", "relaxation of the sheet on the film with PET-MAD and D3, 16 runs (158 atoms): 371 to 807 s each on 4 vCPUs (AMD EPYC).", "r²SCAN+rVV10 relaxation of the stack in our DFT code, 16 runs (158 atoms): 86 to 162 s each on 16 vCPUs (AMD EPYC)."]}